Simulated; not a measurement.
{"material": "amorphous SiO₂/largely crystalline HfO₂ with an oxide layer of 75% Zr and 25% Gd", "family": "dipole layers between amorphous silica and largely crystalline hafnia", "design": {"dopant": "Gd", "codopant": "Zr", "share": 75}, "added_cations_1e14_per_cm2": {"Gd": 1.81, "Zr": 5.44}, "method": "Learned potentials made this structure. NEP89 quenched the two films, and PET-MAD relaxed them, and then, with every mass set to 25 u, melted the middle of the stack at 5000 K, held it at 3200 K for 4.5 ps, cooled it to 1400 K in 9 ps and then to 100 K, and relaxed it. r²SCAN in VASP at 420 eV (PAW, Γ point, dipole correction) then relaxed it for up to 12 steps, towards 0.12 eV/Å. Atoms tagged 0 stayed where the potentials put them, and those tagged 2 moved as one body. A threshold shift is the vacuum step of a blank, which is the same stack with a layer of HfO₂, less this stack's. The learned potential is poor for open 4f shells, so it melted Y in place of Gd, and only the DFT relaxation tells the two apart. There Gd is trivalent, with its 4f electrons held in the core, so their levels are left out of the gap. Our DFT code has no PAW file of Eu, Gd or Yb with 4f in the core, so VASP calculated these cells. The undoped ones are our DFT code's.", "check_against_measurements": "This method missed its check: for six elements, differences between mean shifts were 0.32 V off, where 0.25 was allowed and predicting no change gives 0.44. That supports a large change's direction, and not its size. The other quantities are unchecked. Measured with Gd alone, in other stacks: about −0.35 V from a cap of unknown dose, though +0.11 V without the gate's silicon overlayer (Caraveo-Frescas et al., Applied Physics Letters, 2012). No measured shift was compared for Zr.", "limits": "There is no silicon channel, gate metal or fixed charge, and the layer was put at the interface by hand. The potentials have no explicit long-range electrostatics. PET-MAD's energies favour large dipoles more than r²SCAN's do, so it probably exaggerates differences between layers. The slab's free faces can set its gap. The melt's height is fixed by an assumed volume for each oxide, which the added thickness mostly repeats.", "note": "This is one small glass. Its step scatters from glass to glass by 0.6 to 1.2 V, depending on the layer, so only the mean of many is a prediction. A state's shares are of its weight inside VASP's PAW spheres, and another division would give other shares.", "zero_of_the_shifts": "The blank only adds HfO₂ to HfO₂, which should shift nothing, yet its vacuum step lies 0.26 ± 0.05 V from that of the stack with no layer, for an unknown cause. So the zero of these shifts is unsure by about that much, and those from the blank were mostly more negative than the measured ones. This layer's mean shift is negative from the blank and positive from the stack with no layer, so the calculation doesn't show which way it moves a threshold.", "threshold_shift_of_all_cells_V": {"mean": -0.094, "standard_error": 0.072, "cells": 128, "mean_from_the_stack_with_no_layer": 0.171}, "r2SCAN": {"vacuum_step_hafnia_less_silica_eV": -2.067, "slab_gap_eV": 3.623, "highest_filled_state_shares": {"Si": 0.01, "O": 0.95, "Hf": 0.01, "Zr": 0.03, "Gd": 0.0}, "lowest_empty_state_shares": {"Si": 0.0, "O": 0.15, "Hf": 0.84, "Zr": 0.01, "Gd": 0.0}, "threshold_shift_V": 0.524, "largest_force_left_eV_per_angstrom": 0.174, "dopants": {"Gd": {"effective_coordination_number": 4.28, "oxygen_bond_angstrom": 2.24, "share_of_its_oxygens_on_Si": 0.44, "share_of_its_oxygens_on_Hf": 0.56}, "Zr": {"effective_coordination_number": 5.11, "oxygen_bond_angstrom": 2.071, "share_of_its_oxygens_on_Si": 0.25, "share_of_its_oxygens_on_Hf": 0.54}}, "Si_O_Si_bridges": 43, "oxygens_on_one_Si": 10, "O_O_bonds": 0}, "structure_from_the_learned_potentials": {"cell_angstrom": [10.5, 10.5, 29.0], "elements": "Si O Si Si Si O O O O Si O O Si O O O O O Si O O Si O O Si Si O Si O Si O O O O Si O O Si O Si O O O Si Si O Si Si Si O Si O O O Si O O O O O O O O Si O O O O O Si O O Hf O Hf O O O O O O Hf O O O Hf Hf O Hf O O Hf Hf Hf O O Hf O Hf O O Hf Hf Hf O Hf O O O Hf O O Hf Hf Hf O O O O O O Hf O O Hf O O O O O O O O O O Hf O O Hf Hf O O O O O O O Zr Gd O O O O Zr O Gd Zr O O Zr O O Zr Zr O O O", "tags": "00001001110001000001110011011001110110111000011011000011100110111100100022121212221221212222211121112112212222112212212112211122222111111211111111111111111111111111111", "positions_angstrom": [[8.664, 9.329, 6.175], [10.185, 8.838, 6.114], [7.684, 6.596, 6.028], [7.259, 2.282, 8.454], [8.94, 8.779, 11.098], [2.057, 10.131, 6.096], [5.978, 1.662, 7.661], [2.658, 6.37, 11.853], [5.114, 7.489, 11.55], [2.794, 2.39, 9.057], [9.453, 3.037, 5.182], [3.985, 9.291, 7.572], [4.941, 5.082, 6.202], [10.36, 0.311, 9.208], [10.035, 4.465, 7.431], [1.264, 8.725, 8.16], [8.048, 9.364, 7.695], [1.68, 3.224, 8.228], [7.469, 8.053, 8.495], [1.717, 0.991, 12.667], [3.554, 7.358, 9.492], [2.168, 10.004, 12.165], [6.226, 5.941, 5.685], [8.746, 0.332, 5.565], [5.216, 4.351, 9.13], [3.928, 6.556, 10.877], [8.416, 2.32, 7.339], [9.236, 1.023, 10.185], [4.214, 3.118, 9.098], [5.539, 1.998, 6.115], [4.389, 0.881, 5.844], [8.912, 4.9, 11.795], [10.321, 8.381, 10.329], [7.758, 1.246, 9.566], [3.386, 0.126, 6.886], [2.405, 2.343, 10.642], [0.353, 4.785, 9.888], [2.026, 5.938, 6.049], [8.998, 10.394, 11.332], [5.065, 9.168, 11.626], [6.736, 3.713, 9.097], [6.88, 1.986, 5.192], [7.811, 8.13, 5.427], [4.512, 8.522, 8.873], [0.859, 4.606, 8.345], [9.684, 2.502, 10.624], [2.012, 2.553, 12.23], [1.22, 8.806, 6.539], [10.09, 4.009, 11.144], [4.867, 5.239, 10.464], [9.922, 4.499, 5.802], [8.8, 5.603, 5.406], [1.813, 5.718, 7.65], [5.887, 7.891, 8.354], [9.05, 6.742, 15.725], [10.436, 1.693, 15.906], [6.406, 9.626, 12.33], [4.932, 5.23, 7.805], [3.539, 5.602, 5.583], [1.925, 9.854, 10.551], [1.367, 8.859, 12.994], [0.9, 5.006, 5.285], [4.882, 9.585, 10.058], [0.744, 9.447, 9.518], [7.806, 8.153, 10.067], [8.688, 5.377, 16.634], [4.967, 3.49, 5.891], [1.839, 7.519, 5.796], [3.753, 9.732, 12.414], [8.409, 1.913, 5.768], [7.998, 6.759, 7.643], [3.024, 1.074, 8.129], [6.326, 5.203, 22.293], [7.437, 3.453, 22.002], [4.596, 10.328, 19.698], [10.159, 10.451, 21.805], [1.907, 4.492, 16.211], [7.768, 1.704, 23.816], [8.799, 1.612, 19.986], [4.959, 1.7, 23.768], [10.158, 3.446, 21.8], [3.661, 10.45, 23.391], [3.593, 5.27, 19.859], [2.189, 10.45, 21.999], [7.439, 10.455, 22.003], [2.273, 8.617, 17.63], [1.074, 1.7, 22.282], [6.123, 5.129, 20.086], [1.076, 8.7, 22.284], [2.517, 8.701, 23.814], [2.516, 1.703, 23.807], [8.914, 3.45, 23.389], [1.076, 5.199, 22.283], [9.934, 3.43, 19.716], [6.083, 1.695, 20.172], [0.748, 3.46, 18.199], [6.326, 8.704, 22.291], [3.299, 3.414, 18.215], [10.19, 7.011, 19.701], [8.863, 5.328, 19.555], [4.91, 10.453, 21.808], [4.783, 6.932, 19.559], [2.193, 5.192, 18.339], [8.913, 10.453, 23.391], [7.77, 5.202, 23.818], [9.901, 10.311, 19.701], [10.211, 1.701, 23.761], [4.96, 5.202, 23.767], [2.188, 6.95, 22.0], [6.323, 1.704, 22.292], [6.116, 3.355, 18.173], [0.668, 0.077, 18.204], [3.662, 6.95, 23.392], [3.659, 3.45, 23.391], [7.349, 1.68, 18.591], [10.156, 6.949, 21.801], [4.96, 8.7, 23.764], [6.091, 8.751, 19.949], [2.517, 5.2, 23.813], [3.556, 8.574, 19.592], [3.558, 1.643, 19.977], [8.916, 6.951, 23.392], [7.77, 8.707, 23.818], [0.833, 1.769, 20.157], [4.705, 3.454, 19.704], [0.858, 5.165, 20.117], [4.908, 6.951, 21.808], [10.212, 5.199, 23.757], [4.908, 3.451, 21.809], [2.189, 3.452, 21.996], [10.212, 8.696, 23.76], [0.991, 6.928, 18.167], [0.745, 8.733, 20.205], [8.889, 7.955, 16.849], [3.549, 6.734, 17.747], [7.287, 8.732, 17.989], [3.233, 0.021, 18.058], [7.438, 6.954, 22.008], [7.368, 5.0, 18.27], [10.011, 10.31, 16.262], [3.711, 1.825, 16.035], [5.903, 0.158, 18.047], [8.763, 9.904, 14.826], [6.366, 6.805, 18.101], [7.891, 6.848, 14.623], [2.949, 6.739, 14.68], [1.026, 9.052, 16.172], [1.505, 6.979, 13.525], [10.304, 3.754, 16.23], [8.81, 8.523, 19.49], [3.676, 8.841, 16.17], [8.505, 0.045, 17.876], [8.626, 3.219, 18.035], [7.014, 9.216, 14.244], [8.657, 8.022, 12.47], [7.378, 6.358, 12.577], [2.119, 1.704, 18.539], [4.906, 4.97, 15.596], [0.736, 3.609, 12.284], [4.717, 0.077, 16.241], [6.233, 8.719, 16.266], [10.456, 6.408, 14.927], [4.744, 7.03, 15.605], [3.471, 3.648, 15.279], [3.018, 3.199, 13.343], [5.924, 0.341, 14.784], [5.663, 7.521, 13.987]]}, "structure_after_r2SCAN": {"cell_angstrom": [10.5, 10.5, 29.0], "elements": "Si O Si Si Si O O O O Si O O Si O O O O O Si O O Si O O Si Si O Si O Si O O O O Si O O Si O Si O O O Si Si O Si Si Si O Si O O O Si O O O O O O O O Si O O O O O Si O O Hf O Hf O O O O O O Hf O O O Hf Hf O Hf O O Hf Hf Hf O O Hf O Hf O O Hf Hf Hf O Hf O O O Hf O O Hf Hf Hf O O O O O O Hf O O Hf O O O O O O O O O O Hf O O Hf Hf O O O O O O O Zr Gd O O O O Zr O Gd Zr O O Zr O O Zr Zr O O O", "tags": "00001001110001000001110011011001110110111000011011000011100110111100100022121212221221212222211121112112212222112212212112211122222111111211111111111111111111111111111", "positions_angstrom": [[8.664, 9.329, 6.175], [10.185, 8.838, 6.114], [7.684, 6.596, 6.028], [7.259, 2.282, 8.454], [9.003, 8.703, 11.034], [2.057, 10.131, 6.096], [5.978, 1.662, 7.661], [2.79, 6.304, 11.862], [5.142, 7.536, 11.471], [2.813, 2.391, 9.018], [9.453, 3.037, 5.182], [3.985, 9.291, 7.572], [4.941, 5.082, 6.202], [10.404, 0.246, 9.199], [10.035, 4.465, 7.431], [1.264, 8.725, 8.16], [8.048, 9.364, 7.695], [1.68, 3.224, 8.228], [7.469, 8.053, 8.495], [1.784, 0.857, 12.625], [3.564, 7.34, 9.469], [2.305, 9.891, 12.145], [6.226, 5.941, 5.685], [8.746, 0.332, 5.565], [5.24, 4.358, 9.117], [4.0, 6.559, 10.851], [8.416, 2.32, 7.339], [9.302, 0.967, 10.18], [4.216, 3.149, 9.104], [5.539, 1.998, 6.115], [4.389, 0.881, 5.844], [9.098, 4.632, 11.808], [10.384, 8.319, 10.298], [7.826, 1.302, 9.594], [3.386, 0.126, 6.886], [2.461, 2.209, 10.58], [0.471, 4.716, 9.926], [2.026, 5.938, 6.049], [9.034, 10.309, 11.302], [5.198, 9.186, 11.569], [6.755, 3.716, 9.09], [6.88, 1.986, 5.192], [7.811, 8.13, 5.427], [4.512, 8.522, 8.873], [0.859, 4.606, 8.345], [9.91, 2.361, 10.662], [2.205, 2.362, 12.169], [1.22, 8.806, 6.539], [10.331, 3.849, 11.18], [4.996, 5.266, 10.456], [9.922, 4.499, 5.802], [8.8, 5.603, 5.406], [1.813, 5.718, 7.65], [5.887, 7.891, 8.354], [9.554, 6.019, 15.278], [11.241, 1.065, 15.42], [6.581, 9.558, 12.234], [4.932, 5.23, 7.805], [3.539, 5.602, 5.583], [2.022, 9.758, 10.537], [1.576, 8.75, 13.009], [0.9, 5.006, 5.285], [4.926, 9.62, 10.016], [0.808, 9.408, 9.531], [7.855, 8.063, 10.045], [9.273, 4.565, 16.019], [4.967, 3.49, 5.891], [1.839, 7.519, 5.796], [3.913, 9.764, 12.403], [8.409, 1.913, 5.768], [7.998, 6.759, 7.643], [3.024, 1.074, 8.129], [7.292, 4.533, 21.709], [8.404, 2.783, 21.419], [5.457, 9.684, 19.222], [11.125, 9.781, 21.221], [2.651, 4.022, 15.781], [8.735, 1.034, 23.233], [9.722, 0.932, 19.431], [5.926, 1.031, 23.185], [11.124, 2.776, 21.217], [4.628, 9.78, 22.808], [4.491, 4.596, 19.363], [3.156, 9.78, 21.416], [8.406, 9.786, 21.419], [2.996, 7.983, 17.232], [2.041, 1.03, 21.698], [7.043, 4.451, 19.556], [2.042, 8.031, 21.701], [3.484, 8.032, 23.23], [3.483, 1.033, 23.224], [9.88, 2.781, 22.806], [2.042, 4.529, 21.699], [10.844, 2.738, 19.148], [7.033, 1.077, 19.651], [1.616, 2.81, 17.629], [7.293, 8.035, 21.707], [4.219, 2.893, 17.585], [10.993, 6.367, 19.143], [9.771, 4.685, 18.955], [5.876, 9.784, 21.225], [5.637, 6.268, 19.061], [3.019, 4.578, 17.869], [9.879, 9.783, 22.808], [8.737, 4.532, 23.235], [10.841, 9.677, 19.134], [11.178, 1.032, 23.177], [5.926, 4.532, 23.184], [3.154, 6.281, 21.417], [7.29, 1.034, 21.708], [6.98, 2.675, 17.618], [1.556, -0.671, 17.548], [4.629, 6.28, 22.809], [4.626, 2.781, 22.808], [8.246, 1.012, 18.06], [11.123, 6.28, 21.217], [5.926, 8.03, 23.18], [7.009, 8.092, 19.416], [3.483, 4.53, 23.23], [4.482, 7.908, 19.19], [4.496, 1.081, 19.333], [9.882, 6.281, 22.809], [8.736, 8.037, 23.234], [1.754, 1.068, 19.546], [5.603, 2.821, 19.139], [1.757, 4.502, 19.572], [5.875, 6.281, 21.224], [11.178, 4.529, 23.174], [5.875, 2.781, 21.225], [3.155, 2.782, 21.412], [11.178, 8.026, 23.177], [1.786, 6.263, 17.636], [1.697, 8.073, 19.584], [9.569, 7.061, 16.554], [4.338, 6.147, 17.338], [8.111, 8.073, 17.547], [4.026, -0.698, 17.726], [8.404, 6.284, 21.424], [8.198, 4.32, 17.752], [10.872, 9.694, 15.705], [4.052, 1.104, 15.793], [6.707, -0.418, 17.626], [9.386, 9.276, 14.59], [7.136, 6.121, 17.576], [8.322, 6.243, 14.306], [3.666, 6.239, 14.513], [1.776, 8.179, 15.602], [2.039, 6.902, 13.74], [11.062, 3.175, 15.594], [9.707, 7.93, 19.042], [4.401, 8.284, 15.827], [9.382, -0.645, 17.369], [9.488, 2.566, 17.555], [7.558, 8.834, 13.936], [8.731, 7.862, 12.358], [7.522, 6.03, 12.247], [3.056, 1.114, 17.846], [5.631, 4.39, 15.17], [0.973, 3.452, 12.342], [5.388, -0.485, 15.941], [6.938, 8.194, 15.923], [10.996, 5.789, 14.54], [5.484, 6.458, 15.315], [4.181, 3.074, 15.016], [3.396, 2.842, 13.164], [6.701, 0.052, 14.674], [6.189, 7.216, 13.661]]}, "run_times": ["melt and quench of 2 cells with the learned potential PET-MAD, 64 runs (167 atoms): 2,199 to 8,080 s each on 4 vCPUs (AMD EPYC, Intel Xeon).", "r²SCAN relaxation in VASP, 128 runs (167 atoms): 835 to 5,429 s each on 16 vCPUs (AMD EPYC, Intel Xeon).", "HSE06 single point in VASP, 4 runs (167 atoms): 1,705 to 3,071 s each on 16 vCPUs (AMD EPYC, Intel Xeon)."]}